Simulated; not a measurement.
{"formula": "MnPd3Zn2", "space_group": "P4/mmm", "property": "altermagnetism and spin splitting", "method": {"name": "r²SCAN", "program": "dft", "known_error": "Its classing of a given order agreed with a second analysis for all 137 antiferromagnets in our tests, so it is as sure as the calculated order and structure."}, "notes": ["In the calculated order, spins are opposed in all of the Mn–Mn pairs at 2.89 Å and in none at 4.08 Å. The real crystal's pattern can be another.", "The remaining notes are on the crystal's structure and ground state.", "r²SCAN can give a metal moments that are too large, or that the real one lacks, and can choose the wrong order."], "structure": {"cell": {"a": 2.888, "c": 10.215}, "sites": [["Mn", "1a", 0, 0, 0], ["Pd", "1d", 0.5, 0.5, 0.5], ["Pd", "2h", 0.5, 0.5, 0.1751], ["Zn", "2g", 0, 0, 0.337]], "relaxed_in": "r²SCAN", "starting_structure": "a calculated one from the Alexandria database"}, "values": {"is_altermagnet": false, "largest_spin_moment_within_a_sphere_μB": 4.14}, "ground_state": {"method": "r²SCAN", "program": "dft", "energy_above_hull_meV_per_atom": 2, "magnetic_order": "antiferromagnetic"}, "notes_on_the_results": {"notes": ["It isn't an altermagnet, since a translation takes one spin's atoms to the other's, which makes the two spins' bands the same at every k-point. None of the orders that were searched is one."]}}